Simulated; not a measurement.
{"formula": "Mg2WRh3", "space_group": "P4/mmm", "property": "electric field gradients and quadrupole couplings", "method": {"name": "r²SCAN", "program": "dft", "known_error": "In our tests on 74 crystals, 83 quadrupole couplings of various elements lay typically 10% from the measured ones, and within 25% four times in five, though small ones can be far off."}, "notes": ["The gradients are for atoms at rest. Vzz is the tensor's principal value of largest size. A coupling is the size of eQVzz/h, for the isotope's tabulated quadrupole moment Q (Stone, IAEA, INDC(NDS)-0833, 2021). A site's number counts its element's sites in the structure's order.", "Spin–orbit coupling is left out, which can move the gradients at and beside W. In our tests it moved some heavy elements' by next to nothing, and Bi's in Bi₂Se₃ by over half.", "We haven't compared a gradient at W with measurement, so the known error doesn't cover it."], "caution": "Some of these results are doubtful; see the notes after them.", "values": {"sites": {"Mg": {"Vzz_1e21_V_per_m2": 0.01}, "W": {"Vzz_1e21_V_per_m2": 3.96, "asymmetry": 0.0}, "Rh1": {"Vzz_1e21_V_per_m2": 5.27, "asymmetry": 0.0}, "Rh2": {"Vzz_1e21_V_per_m2": 3.39, "asymmetry": 0.0}}}, "structure": {"cell": {"a": 2.93, "c": 10.258}, "sites": [["Mg", "2g", 0, 0, 0.3396], ["W", "1a", 0, 0, 0], ["Rh", "1d", 0.5, 0.5, 0.5], ["Rh", "2h", 0.5, 0.5, 0.167]], "relaxed_in": "r²SCAN", "starting_structure": "a calculated one from the Alexandria database"}, "ground_state": {"method": "r²SCAN", "program": "dft", "energy_above_hull_meV_per_atom": 90, "magnetic_order": "none"}, "notes_on_the_results": {"notes": ["At W, Rh1 and Rh2, a coarser mesh of k-points may change the gradient by up to a quarter, or by 0.04 × 10²¹ V/m² where it is small.", "At Mg the asymmetry comes out as 0.00, with Vzz along c, and 25Mg's coupling and highest NQR line as 0.037 and 0.011 MHz. Only Vzz is given as a value, and it shows only that the gradient is near zero, since in a metal so small a one may be mostly the k-mesh's noise."]}, "run_times": {"this_property": ["r²SCAN single point with electric field gradients (6 atoms, 4,410 k-points): 11 s on 16 vCPUs (AMD EPYC).", "r²SCAN single point with electric field gradients (6 atoms, 2,048 k-points): 15 s on 4 vCPUs (AMD EPYC).", "Together these used 3.9 vCPU-minutes."]}}